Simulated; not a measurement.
{"material": "amorphous Ga₆₄Zn₂₄W₁₂ oxide", "family": "amorphous oxide semiconductors", "design": {"base": "Ga", "second": "Zn", "second_percent": 24, "third": "W", "third_percent": 12, "fourth": null, "fourth_percent": 0}, "nominal_atomic_percent": {"Ga": 25.0, "O": 60.94, "W": 4.69, "Zn": 9.38}, "method": "One cell of this glass, which learned potentials quenched from the melt and DFT then relaxed. One cell's values scatter about the glass's. Springs kept the hot anions from pairing. So fast a quench leaves more disorder than a real glass has, and the composition may really crystallise or unmix. VASP then calculated the cells in r²SCAN+rVV10 at one k-point, without spin. A cell counts as relaxed if no force is over 0.15 eV/Å. A learned potential proposes how the ions follow a strain or a field, and directions in which it slides are pinned. That can leave one cell's modulus a fifth too high. The moduli are Voigt's averages, an upper bound. Neighbours are counted within 1.32 times the cation's usual distance to its three nearest anions, and their means are over the cations. The mean bond length averages each kind of bond's median. The formation energy is from the elements' crystals and molecules, whose runs had their own cutoff and k-meshes, with no correction. The electrons' responses are plain r²SCAN's. The spectrum is of independent electrons on a finer mesh, with the empty bands raised by HSE06's shift. Tauc's line is fitted where α is 30,000 to 200,000 per cm, and no gap is given where it ends well below the cells' lowest transitions. The index is at 633 nm, from ε∞ in a finite field, with that spectrum's dispersion.", "check_against_measurements": {"summary": "Against measurements on dense films and bulk glasses of oxides and oxynitrides, this method's mean error, and its root-mean-square error in a change, were: density 1% low and 5% (45 cases); Young's modulus 18% low and 21% (29 cases); index 1% high and 3% (34 cases); dielectric constant κ 3% low and 37% (76 cases); Tauc gap 13% low and 23% (31 cases, and 1 with no value). Over amorphous materials of all sorts, they were 1% high and 2% for 50 bond lengths, and 1% high and 13% for 53 coordination numbers. No formation energy or thermal conductivity was compared.", "properties": {"density": {"bar": "met", "least_change_taken_as_resolved": "12%"}, "Young's modulus": {"bar": "missed, with an error in a change of 21% (23% among films), against a bar of 11% and 64% for predicting no change", "least_change_taken_as_resolved": "26%"}, "refractive index": {"bar": "missed, with an error in a change of 4.1% among films, against a bar of 3.5% and 19% for predicting no change", "least_change_taken_as_resolved": "7%"}, "dielectric constant κ": {"bar": "missed, with an error in a change of 37% (45% among films), against a bar of 15% and 90% for predicting no change", "least_change_taken_as_resolved": "57%"}, "mean bond length": {"bar": "missed, with an error in a change of 2.7% among films, against a bar of 2% and 22% for predicting no change", "least_change_taken_as_resolved": "4%"}, "mean coordination number": {"bar": "missed, with an error in a change of 13% (15% among films), against a bar of 10% and 69% for predicting no change", "least_change_taken_as_resolved": "17%"}}}, "atoms_in_the_cell": {"Ga": 24, "O": 60, "W": 5, "Zn": 9}, "density_g_per_cm3": 5.608, "youngs_modulus_gpa": 91.13, "mean_coordination": 4.579, "mean_bond_length_angstrom": 1.898, "formation_energy_ev_per_atom": -1.962, "bulk_modulus_gpa": 79.43, "shear_modulus_gpa": 34.815, "failures": [], "structure_from_the_learned_potential": {"cubic_cell_side_angstrom": 10.765, "positions_angstrom": {"Ga": [[9.595, 10.646, 0.76], [5.052, 5.766, 6.298], [8.778, 9.836, 3.632], [10.034, 0.908, 8.944], [7.341, 1.746, 2.328], [9.085, 3.928, 4.018], [3.334, 1.621, 10.12], [0.822, 3.593, 8.881], [5.65, 3.203, 4.737], [7.633, 7.04, 7.704], [8.287, 4.184, 9.191], [5.135, 0.022, 7.882], [7.724, 4.979, 1.454], [1.524, 9.976, 0.347], [5.478, 3.037, 7.772], [1.012, 10.197, 5.375], [1.887, 0.237, 7.973], [2.003, 1.604, 2.162], [0.958, 8.594, 2.943], [9.222, 7.837, 1.039], [7.452, 9.021, 9.47], [6.952, 1.413, 9.89], [0.589, 2.823, 5.731], [2.644, 4.987, 10.625]], "O": [[10.64, 10.043, 9.664], [0.256, 3.901, 7.143], [4.575, 2.687, 6.147], [10.725, 8.992, 1.301], [8.024, 0.524, 4.671], [7.269, 2.717, 8.524], [10.064, 7.366, 9.884], [3.567, 1.354, 1.134], [3.143, 5.848, 3.462], [2.242, 3.427, 2.331], [1.439, 4.14, 4.722], [8.654, 8.644, 8.033], [1.48, 5.546, 1.166], [9.246, 0.998, 7.288], [3.493, 0.197, 7.089], [10.461, 4.311, 2.804], [0.866, 1.696, 8.626], [5.451, 4.837, 7.86], [3.372, 6.474, 6.577], [6.543, 6.92, 6.226], [0.683, 0.769, 1.112], [8.703, 8.2, 2.798], [7.077, 4.694, 10.531], [10.583, 9.779, 4.057], [3.851, 6.1, 9.919], [7.306, 3.182, 5.648], [2.391, 9.259, 1.85], [8.272, 9.244, 0.299], [0.852, 6.784, 3.503], [10.761, 7.18, 7.094], [6.363, 10.495, 9.275], [6.621, 7.411, 9.212], [4.835, 1.748, 8.978], [2.497, 3.244, 9.956], [9.663, 2.513, 5.043], [5.27, 4.951, 4.633], [9.026, 5.478, 4.948], [1.335, 5.376, 9.242], [8.802, 1.108, 10.265], [6.83, 5.994, 2.752], [4.739, 4.613, 1.646], [9.956, 3.799, 9.861], [6.481, 0.883, 6.781], [1.706, 8.169, 9.006], [5.765, 2.063, 3.342], [8.521, 5.469, 7.917], [7.632, 8.836, 4.939], [4.709, 7.373, 1.695], [5.156, 10.071, 4.317], [2.622, 10.697, 9.719], [8.598, 0.397, 2.275], [5.424, 9.143, 6.963], [6.398, 1.918, 0.765], [4.92, 7.466, 4.378], [2.663, 0.866, 3.711], [1.386, 1.197, 5.972], [0.663, 9.814, 7.185], [9.191, 6.016, 1.15], [7.992, 3.489, 2.582], [2.205, 8.974, 4.571]], "W": [[4.884, 6.042, 2.757], [8.012, 1.537, 6.096], [1.351, 4.933, 3.035], [5.863, 8.728, 5.276], [10.761, 8.293, 8.485]], "Zn": [[8.183, 6.847, 4.003], [5.669, 5.809, 9.734], [2.553, 7.11, 4.984], [10.625, 5.547, 10.659], [9.999, 5.435, 6.621], [3.359, 1.347, 5.445], [4.791, 2.685, 1.724], [2.74, 6.57, 8.373], [3.538, 9.945, 3.228]]}}, "structure_relaxed_by_dft": {"cubic_cell_side_angstrom": 10.703, "positions_angstrom": {"Ga": [[9.495, 10.532, 0.758], [4.937, 5.778, 6.255], [8.728, 9.712, 3.641], [10.074, 1.384, 9.204], [7.229, 1.7, 2.264], [8.827, 3.901, 4.221], [3.245, 1.595, 10.01], [1.062, 3.688, 8.807], [5.603, 3.151, 4.702], [7.63, 6.925, 7.59], [8.291, 4.089, 9.088], [5.115, 0.03, 7.784], [7.735, 4.83, 1.432], [1.484, 9.673, 0.121], [5.38, 3.029, 7.717], [1.066, 10.141, 5.223], [1.871, 0.257, 7.831], [1.856, 1.49, 2.058], [0.955, 8.451, 2.855], [9.045, 7.749, 1.016], [7.417, 8.968, 9.35], [6.862, 1.409, 9.807], [0.755, 2.856, 5.739], [2.83, 5.017, 0.066]], "O": [[10.458, 10.122, 9.505], [0.729, 4.121, 7.041], [4.516, 2.636, 6.095], [10.601, 8.82, 1.242], [8.462, 0.434, 4.918], [7.208, 2.686, 8.366], [9.843, 7.394, 9.766], [3.468, 1.315, 1.101], [3.076, 5.807, 3.46], [1.893, 3.344, 2.053], [1.725, 3.932, 4.587], [8.615, 8.611, 7.865], [1.552, 5.674, 1.273], [9.251, 1.125, 7.52], [3.496, 0.154, 6.954], [10.299, 4.375, 3.067], [1.091, 1.776, 8.601], [5.4, 4.83, 7.797], [3.277, 6.516, 6.621], [6.5, 6.86, 6.142], [0.597, 0.652, 0.956], [8.511, 8.082, 2.769], [7.082, 4.598, 10.43], [10.554, 9.644, 3.938], [3.873, 6.217, 9.898], [7.316, 3.106, 5.43], [2.346, 9.121, 1.721], [8.135, 9.188, 0.29], [0.788, 6.712, 3.61], [0.141, 7.174, 7.116], [6.333, 10.426, 9.176], [6.669, 7.315, 9.122], [4.803, 1.715, 8.906], [2.705, 3.362, 9.866], [9.672, 2.688, 5.346], [5.179, 4.907, 4.601], [8.893, 5.517, 5.076], [1.353, 5.441, 9.367], [8.655, 1.161, 10.376], [6.733, 5.803, 2.686], [4.453, 4.633, 1.507], [9.959, 3.375, 9.501], [6.498, 0.822, 6.662], [1.546, 8.252, 9.279], [5.64, 2.036, 3.276], [8.608, 5.411, 7.881], [7.517, 8.846, 4.909], [4.678, 7.392, 1.775], [5.021, 10.041, 4.307], [2.63, 10.595, 9.571], [8.447, 0.321, 2.32], [5.358, 9.021, 6.967], [6.263, 1.959, 0.726], [4.876, 7.39, 4.354], [2.493, 0.77, 3.641], [1.391, 1.163, 5.951], [0.724, 9.69, 7.063], [9.177, 5.906, 1.085], [8.003, 3.376, 2.592], [2.242, 8.876, 4.48]], "W": [[4.797, 5.993, 2.763], [8.106, 1.537, 6.217], [1.298, 4.851, 3.032], [5.76, 8.697, 5.253], [10.592, 8.393, 8.409]], "Zn": [[8.041, 6.774, 4.022], [5.656, 5.76, 9.654], [2.345, 7.021, 5.037], [0.025, 5.817, 10.658], [10.104, 5.437, 6.593], [3.386, 1.246, 5.304], [4.661, 2.685, 1.67], [2.673, 6.721, 8.454], [3.49, 9.826, 3.083]]}}, "run_times": ["melt and quench on the learned potential PET-MAD-S 1.6 (with VASP's single points, to correct its pressure), 6 runs (98 to 103 atoms): 2,036 to 3,892 s each on 16 vCPUs (AMD EPYC, Intel Xeon).", "r²SCAN+rVV10 relaxation in VASP, 6 runs (98 to 103 atoms): 1,090 to 12,716 s each on 16 vCPUs (AMD EPYC, Intel Xeon).", "r²SCAN response to a field in VASP, 4 runs (98 to 103 atoms): 1,834 to 3,022 s each on 16 vCPUs (AMD EPYC, Intel Xeon).", "r²SCAN+rVV10 force constants in VASP, 4 runs (98 to 103 atoms): 1,467 to 1,907 s each on 16 vCPUs (AMD EPYC).", "r²SCAN+rVV10 elastic constants in VASP, 6 runs (98 to 103 atoms): 1,616 to 3,596 s each on 16 vCPUs (AMD EPYC, Intel Xeon).", "HSE06 levels in VASP, 4 runs (98 to 103 atoms): 235 to 629 s each on 16 vCPUs (AMD EPYC, Intel Xeon).", "r²SCAN optical spectrum in VASP, 4 runs (98 to 103 atoms): 1,834 to 2,684 s each on 16 vCPUs (AMD EPYC)."]}